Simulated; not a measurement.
{"formula": "C18H14F4I2N2S2", "space_group": "P-1", "property": "relaxed structure and formation energy", "method": {"name": "r²SCAN+rVV10", "program": "dft", "known_error": "On molecular and organic crystals with hydrogen in our tests, none with a Hubbard U, it put 14 formation energies 0.1 eV per atom below their measured enthalpies, and made volumes 5% too small, on average. Its competing phases and elements may have used any of our builds. Put on one zero, their energies agreed within 0.13 meV per atom in nine of ten, but about one magnetic run in fifty ended in another state."}, "notes": ["The values with spin–orbit coupling rest on a further run, with no atom moved. All the others leave it out.", "The hull is built from a list of measured and predicted phases of these elements, in the same method. Most of those were relaxed by a learned potential and then loosely by DFT, which in a few left the potential's cell as it was.", "The formation energy leaves out zero-point energy, which matters with so much hydrogen.", "The cohesive energy is relative to free atoms, and not to free molecules.", "An organic compound can lie far above the hull and still keep, since its bonds change only over high barriers.", "The groups are judged by their atoms' distances, and leave out bonds to metals.", "A label such as C1 counts that element's sites, in the structure's order.", "The formation energy is relative to graphite, H₂ molecules, N₂ molecules, orthorhombic S₈, solid I₂ and F₂ molecules.", "Our list of phases has no other structure of this formula, so none was compared.", "In a crystal of molecules, the gap in r²SCAN+rVV10 was typically 35 to 45% narrower than by G₀W₀ in our tests."], "values": {"formation_energy_eV_per_atom": -0.207, "energy_above_hull_meV_per_atom": 279, "cohesive_energy_eV_per_atom": 4.82, "band_gap_eV": 3.69, "gap_is_direct": false, "least_direct_gap_eV": 3.73, "density_g_per_cm3": 2.08, "volume_Å3_per_atom": 12.43, "magnetic_order": "none", "formation_energy_with_spin_orbit_eV_per_atom": -0.206, "band_gap_with_spin_orbit_eV": 3.69, "least_direct_gap_with_spin_orbit_eV": 3.74, "covalent_groups_of_non_metals_per_formula_unit": {"C2F4I2": 1, "C8H7NS": 2}, "dimensions_of_bonding": 0, "is_polar": false, "nearest_neighbours_Å": {"C–H": 1.08, "C–N": 1.3, "C–F": 1.35, "C–C": 1.38, "C–S": 1.73, "C–I": 2.19}, "neighbours": {"C1": "2 F at 1.35 Å (107° apart), 1 C at 1.54 Å and 1 I at 2.19 Å", "C2": "3 H at 1.09 Å and 1 C at 1.48 Å", "C3": "1 N at 1.30 Å, 1 C at 1.48 Å (N–C–C 124°) and 1 S at 1.74 Å", "C4": "1 N at 1.38 Å and 2 C at 1.40 and 1.41 Å", "C5": "2 C at 1.39 and 1.41 Å (121° apart) and 1 S at 1.73 Å", "C6, C7, C8 and C9": "1 H at 1.08 Å and 2 C at 1.38 to 1.40 Å (C–C–C 118 to 121°)", "H1, H2, H3, H4, H5, H6 and H7": "1 C at 1.08 to 1.09 Å", "N": "2 C at 1.30 and 1.38 Å (112° apart)", "S": "2 C at 1.73 and 1.74 Å (90° apart)", "I": "1 C at 2.19 Å", "F1 and F2": "1 C at 1.35 Å"}, "lowest_mixture_of_other_formulas": [{"formula": "C", "share_of_atoms": 0.411}, {"formula": "NH4(HF)3F", "space_group": "R3c", "share_of_atoms": 0.286, "formation_energy_eV_per_atom": -1.365, "structure_is_from": "the Materials Project"}, {"formula": "NH4I3", "space_group": "Pnma", "share_of_atoms": 0.095, "formation_energy_eV_per_atom": -0.387, "structure_is_from": "the Materials Project"}, {"formula": "CH4", "space_group": "I-43m", "share_of_atoms": 0.089, "formation_energy_eV_per_atom": -0.258, "structure_is_from": "the Materials Project"}, {"formula": "NH4I", "space_group": "P4/nmm", "share_of_atoms": 0.071, "formation_energy_eV_per_atom": -0.499, "structure_is_from": "the Materials Project"}, {"formula": "S", "share_of_atoms": 0.048}], "energy_above_that_mixture_meV_per_atom": 279}, "measured": ["Measured at 180 K: a = 6.916 Å, b = 7.702 Å, c = 10.636 Å, α = 80.53°, β = 78.78° and γ = 85.99° (Chu et al., New Journal of Chemistry, 2003; COD 7050633). The relaxed volume is 4.7% smaller. In the measured cell, the relaxed fractional coordinates put every atom but H within 0.06 Å of its measured place, and every H within 0.32 Å. A measured place of H is often rough, above all where it was found with X-rays, which hardly see H and put it too near the atom that it is bonded to.", "Measured: volume 13.04 Å³/atom (180 K, diffraction)."], "structure": {"cell": {"a": 6.742, "b": 7.607, "c": 10.502, "alpha": 80.87, "beta": 79.14, "gamma": 86.14}, "sites": [["C", "2i", 0.1032, 0.4766, 0.4597], ["C", "2i", 0.1931, 0.1653, 0.1777], ["C", "2i", 0.2345, 0.0859, 0.0549], ["C", "2i", 0.2869, 0.8802, 0.9229], ["C", "2i", 0.2927, 0.033, 0.8263], ["C", "2i", 0.3125, 0.7111, 0.885], ["C", "2i", 0.3229, 0.019, 0.6933], ["C", "2i", 0.3424, 0.6973, 0.7528], ["C", "2i", 0.3473, 0.8495, 0.6577], ["H", "2i", 0.0436, 0.1294, 0.2328], ["H", "2i", 0.198, 0.31, 0.1584], ["H", "2i", 0.3035, 0.1138, 0.2395], ["H", "2i", 0.3087, 0.594, 0.9592], ["H", "2i", 0.3244, 0.1366, 0.62], ["H", "2i", 0.3678, 0.8348, 0.555], ["H", "2i", 0.3622, 0.5669, 0.7223], ["N", "2i", 0.2545, 0.9158, 0.05], ["S", "2i", 0.255, 0.2205, 0.9029], ["I", "2i", 0.1815, 0.6695, 0.2818], ["F", "2i", 0.0981, 0.3121, 0.4283], ["F", "2i", 0.2465, 0.4712, 0.535]], "relaxed_in": "r²SCAN+rVV10", "before_relaxation": {"source": "a measured one from the Crystallography Open Database", "space_group": "P-1", "cell": {"a": 6.916, "b": 7.702, "c": 10.636, "alpha": 80.53, "beta": 78.78, "gamma": 85.99}, "sites": [["C", "2i", 0.0991, 0.4784, 0.4597], ["C", "2i", 0.1912, 0.1638, 0.175], ["C", "2i", 0.2323, 0.0832, 0.054], ["C", "2i", 0.285, 0.8799, 0.924], ["C", "2i", 0.2937, 0.0301, 0.8289], ["C", "2i", 0.3084, 0.7129, 0.8874], ["C", "2i", 0.3261, 0.0153, 0.6968], ["C", "2i", 0.3404, 0.6988, 0.7573], ["C", "2i", 0.3482, 0.8487, 0.6628], ["H", "2i", 0.062, 0.143, 0.229], ["H", "2i", 0.198, 0.289, 0.158], ["H", "2i", 0.264, 0.116, 0.228], ["H", "2i", 0.295, 0.606, 0.962], ["H", "2i", 0.337, 0.109, 0.633], ["H", "2i", 0.349, 0.835, 0.583], ["H", "2i", 0.352, 0.588, 0.737], ["N", "2i", 0.2498, 0.9152, 0.0513], ["S", "2i", 0.2578, 0.2164, 0.903], ["I", "2i", 0.1761, 0.6645, 0.2843], ["F", "2i", 0.0982, 0.3146, 0.4307], ["F", "2i", 0.2395, 0.4748, 0.5341]]}}, "notes_on_the_results": {"notes": ["DFT reaches this structure both by itself and after a learned potential has taken the relaxation's first steps. No distortion of lower symmetry was looked for, except any that an order of spins or orbitals brings, so the crystal may be unstable against one.", "The strongest bonds, judged by their lengths, form separate C₈H₇NS and C₂I₂F₄ groups, and the shortest contact between those is H–F at 2.47 Å. Between atoms other than H it is N–I at 2.81 Å.", "No moments survive from a start with parallel spins.", "The band gap is indirect, from the zone-boundary point k = (0, 0, 0.5) to the zone-boundary point k = (0.5, 0.5, 0.5). The least direct gap lies at the zone-boundary point k = (0, 0.5, 0.5). Here k is in the reciprocal axes of the conventional cell."]}, "run_times": {"relaxation_and_ground_state": ["The learned potential PET-MAD, first guess at the structure, which DFT may not use (42 atoms): 24 s on 4 vCPUs (AMD EPYC).", "r²SCAN+rVV10 single point, 3 runs (42 atoms, 18 k-points): from 11 s to 16 s (spin-polarised) on 16 vCPUs (AMD EPYC), summing to 39 s.", "r²SCAN+rVV10 relaxation, 5 runs (42 atoms): from 9 s (18 k-points, 2 steps) to 34 s (18 k-points, 14 steps) on 16 vCPUs (AMD EPYC), summing to 97 s.", "r²SCAN+rVV10 single point with band energies, 3 runs (42 atoms, 18 k-points): from 9 s (bands at 15 k-points) to 23 s (bands at 108 k-points) on 16 vCPUs (AMD EPYC), summing to 47 s.", "r²SCAN+rVV10+SOC single point with band energies (42 atoms, 18 k-points, bands at 12 k-points): 24 s on 16 vCPUs (AMD EPYC).", "Together these used 57 vCPU-minutes."]}}